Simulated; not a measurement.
{"formula": "Ca3Pd3Tl2Pb", "space_group": "Amm2", "property": "Bader charges", "method": {"name": "r²SCAN, with Bader's analysis of the density", "program": "our DFT code", "known_error": "In our tests on over 100 crystals, our DFT code's and VASP's mean charges of an element differed by 0.01 e in the median, and by about 0.3 e at most, in perchlorates, where our DFT code's match a calculation with all the electrons."}, "notes": ["Sites are numbered by element in the order of the structure's list, and are given only where an element's atoms differ by 0.05 e or more.", "A Bader charge is not an oxidation state: in a salt it's usually smaller, and in an alloy it also counts how the atoms share the space.", "Our own script averages the atoms' charges, and gives any maximum of the density on a bond between two like atoms of a non-metal or metalloid to those atoms.", "Electrons between the atoms, as in an electride, count as an atom's unless the density has a maximum there.", "The values leave out spin–orbit coupling."], "structure": {"cell": {"a": 3.988, "b": 13.488, "c": 7.755}, "sites": [["Ca", "2a", 0, 0, 0], ["Ca", "4d", 0, 0.2019, 0.3983], ["Pd", "2a", 0, 0, 0.6], ["Pd", "4e", 0.5, 0.165, 0.1017], ["Tl", "4e", 0.5, 0.1337, 0.7311], ["Pb", "2b", 0.5, 0, 0.3389]], "relaxed_in": "r²SCAN", "starting_structure": "a calculated one from the Open Quantum Materials Database"}, "values": {"mean_charges_e": {"Ca": 1.39, "Pd": -1.03, "Tl": -0.37, "Pb": -0.33}, "charges_of_unlike_sites_e": {"Pd1": -0.78, "Pd2": -1.15}, "mean_basin_volumes_Å3": {"Ca": 14.1, "Pd": 26.6, "Tl": 28.5, "Pb": 29.3}}, "ground_state": {"method": "r²SCAN", "program": "our DFT code", "energy_above_hull_meV_per_atom": 3, "magnetic_order": "none"}, "run_times": {"this_property": ["Our DFT code, r²SCAN single point with Bader charges (9 atoms, 480 k-points): 66 s on 4 vCPUs (Intel Xeon)."]}}